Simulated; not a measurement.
{"formula": "BaMnPF", "space_group": "P4/nmm", "property": "refractive index and optical absorption", "method": {"name": "r²SCAN by independent particles, moved to HSE06's gap, without excitons, local fields, phonons or spin–orbit coupling", "program": "dft", "known_error": "We have no test on magnets, and in our tests on 54 other crystals with direct gaps over 1.2 eV, it missed the refractive index measured below the gap by 3% on average."}, "notes": ["In a magnet one shift for all transitions is crude, and those within an ion's own shell, which colour many such crystals, are missing.", "The onsets share the error of HSE06's gap. In our tests on 44 magnetic insulators of 3d metals, HSE06 missed the measured gap, mostly an edge of absorption, by 0.7 eV on average, and was usually too wide.", "The remaining notes are on the crystal's structure and ground state.", "r²SCAN can choose the wrong magnetic order, or give one to a crystal that really has none."], "caution": "Some of these results are doubtful; see the notes after them.", "structure": {"origin_choice": 2, "cell": {"a": 4.166, "c": 9.522}, "sites": [["Ba", "2c", 0.25, 0.25, 0.3329], ["Mn", "2a", 0.75, 0.25, 0], ["P", "2c", 0.25, 0.25, 0.8593], ["F", "2b", 0.75, 0.25, 0.5]], "relaxed_in": "r²SCAN", "starting_structure": "a measured one from the Crystallography Open Database"}, "values": {"refractive_index_at_long_wavelengths": 2.56, "electronic_permittivity": 6.54, "refractive_index_at_589_nm": 2.98, "refractive_index_at_589_nm_by_polarisation": {"across c": 3.19, "along c": 2.53}, "birefringence_at_long_wavelengths": 0.341, "birefringence_at_589_nm": 0.657, "abbe_number": null, "onset_of_direct_absorption_at_1_per_μm_eV": 1.92, "onset_above_band_gap_eV": 0.0, "onset_of_direct_absorption_at_10_per_μm_eV": 2.54, "direct_absorption_at_589_nm_per_μm": 6.6, "efficiency_of_an_ideal_solar_cell_0.5_μm_thick_by_direct_absorption_percent": 24.3}, "ground_state": {"method": "r²SCAN", "program": "dft", "energy_above_hull_meV_per_atom": 0, "magnetic_order": "antiferromagnetic"}, "notes_on_the_results": {"notes": ["Every transition is moved up by 0.63 eV, which makes the least direct gap 1.92 eV, as in HSE06. That is also its band gap.", "The transition across r²SCAN's least direct gap, at Γ, is allowed: its Kane energy 2|p|²/m is 2.0 eV, as a mean over polarisations (3.1 across c and 0.00 along c). That is summed over the 2 transitions within about 0.03 eV of the lowest.", "Some polarisation reaches 1 per μm at 1.92 eV, and at 2.37 eV all of them do, a spread of 0.45 eV. By axis, it is first reached at 1.92 eV across c and 2.37 eV along c.", "Up to 9 eV, the mean ε₂, smoothed, has 5 peaks, of which the lowest in energy and the most prominent are 6.9 at 3.3 eV, 6.1 at 4.2 eV, 6.4 at 5.2 eV and 4.3 at 8.3 eV.", "Light of 589 nm lies above the direct gap, so the index there is the real part of a complex one, which we haven't tested and which can change fast with the wavelength. The mean index rises by 0.3589 from 656 to 486 nm, for an Abbe number of 5.5, which doesn't count, since the crystal absorbs at or near those wavelengths.", "Sunlight (AM1.5G) offers 16.5 mA/cm² above the band gap of 1.92 eV, of which a film 500 nm thick on a mirror, with no reflection at its front, absorbs 16.3. With only the radiative loss of a perfect absorber with that gap, a film's efficiency would be 24.3%.", "The remaining notes are on the crystal's structure and ground state.", "Without a U, the gap in r²SCAN of a compound with moments on an open d shell can be several times too narrow."]}, "run_times": {"this_property": ["HSE06 single point with band energies (8 atoms, 75 k-points, bands at 2 k-points, spin-polarised): 55 s on 16 vCPUs (AMD EPYC).", "r²SCAN single point with independent-particle optics, 2 runs (8 atoms, 256 k-points, spin-polarised): 58 s (1 k-point for the optics, 32 empty bands) and 11 min (53 empty bands) on 4 vCPUs (AMD EPYC).", "Together these used 63 vCPU-minutes."]}}